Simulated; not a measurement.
{"formula": "GdNHBr", "space_group": "P6_3mc", "property": "lattice thermal conductivity", "of": {"temperature_K": 600}, "method": {"name": "the phonons' Boltzmann equation with three-phonon, four-phonon and isotope scattering but none by spins, and wave-like tunnelling between branches, on forces from r²SCAN+rVV10", "program": "The DFT code, phono3py 4.13 and FourPhonon 1.3, with our own scripts for the force constants", "known_error": "In our tests near 300 K, some in PBEsol, crystals that were too anharmonic for this method or had imaginary modes came out at 0.3 to 4 times the measured value."}, "notes": ["The crystal is taken as perfectly ordered, and any mixing of its elements on one kind of site, as in a solid solution, would usually lower the conductivity, and greatly if their masses differ widely.", "Wavevectors q are in the reciprocal axes of the conventional cell.", "The remaining notes are on the crystal's structure and ground state.", "The gap in r²SCAN+rVV10 is typically 20 to 30% too narrow, by our tests.", "r²SCAN+rVV10 can choose the wrong magnetic order, or give one to a crystal that really has none."], "caution": "Some of these results are doubtful; see the notes after them.", "values": {"conductivity_W_per_m_K": null}, "structure": {"cell": {"a": 3.877, "c": 10.739}, "sites": [["Gd", "2b", "1/3", "2/3", 0], ["N", "2a", 0, 0, 0.0547], ["H", "2a", 0, 0, 0.1503], ["Br", "2b", "1/3", "2/3", 0.3064]], "relaxed_in": "r²SCAN+rVV10", "starting_structure": "a calculated one, made by putting other elements into a structure from the Materials Project or the Crystallography Open Database and relaxing it with the learned potential PET-OMat"}, "ground_state": {"method": "r²SCAN+rVV10", "program": "dft", "energy_above_hull_meV_per_atom": 0, "magnetic_order": "antiferromagnetic"}, "notes_on_the_results": {"notes": ["The conductivity isn't settled, since the calculation gives its phonons a mean width of 19.3% of their frequencies, counting none as over 100%, which is too wide for the method, whose limit is 8%. That width may be the method's error, since the crystal has stiff bonds, with phonons up to 3395 cm⁻¹, and where such bonds swing, as in a molecular ion, this method can overstate four-phonon scattering. Without four-phonon scattering, whose calculated rates are unsure once they are so high, the mean width would be 1.6%. The fitted force constants give no imaginary phonon.", "The solution itself came to 2.68 W/(m K), as a mean over directions. That and the figures below may be far off, and count as no values. In our tests, crystals that were too anharmonic mostly came out at 0.4 to 0.9 times their measured conductivities, but CuI at 4 times. The force constants were fitted to the forces in 28 randomly displaced supercells, with Born charges found by perturbation theory with PBEsol, on the crystal as relaxed in that.", "By direction, the solution came to 3.16 W/(m K) in the plane of a and b, and 1.74 along c.", "The forces are those of the antiferromagnetic state that was calculated, at 0 K. Its spins then have less symmetry than the crystal, so the fit averages the force constants over their domains, and misses the harmonic forces by 0.9%. Heat that the spins carry is left out, and so is their scattering of phonons. That scattering would lower the lattice's part, above all where the spins are disordered. In our test at 300 K, MnF₂, MnO and MnTe, and NiO and Fe₂O₃ with a U, came out at 0.7 to 1.4 times their measured conductivities, but Cr₂O₃ at 3.4 times.", "The heat capacity is 2.05 MJ/(m³ K). In displacements as large as classical thermal motion's, the cubic forces are 26% of the harmonic ones. The strongest bonds set that figure, which says little of a loosely held atom. Over all the modes, most of which carry little heat, the phonons' widths are on average 19.3% of their frequencies, and would be 1.6% without four-phonon scattering. Four-phonon collisions make 26% of the scattering of those that carry the heat.", "Half of the heat is carried by phonons below 71 cm⁻¹, and nine tenths below 152, in a spectrum that reaches 3395 and whose widest gap runs from 681 to 3391. Half is carried by free paths of over 8.7 nm, in modes that hold 3.2% of the heat capacity. Half is carried by phonons that are faster than 2.1 km/s, and half by those that live longer than 3.9 ps. These medians follow whichever modes still carry the heat, so more scattering can raise them.", "By frequency, in steps of 50 cm⁻¹ from zero, the shares of the heat are 36, 39, 15, 5, 0, 0, 0 and 3%, with 3% above 400. By branch, counted from the lowest at each wavevector, the first 6 carry 8, 14, 25, 14, 11 and 5%, and the other 18 together 23%.", "These are the 8 modes with the largest shares of the heat on this mesh of 1,445 wavevectors, each with its number of equivalent wavevectors, its frequency, speed and lifetime, and their joint share: branch 3 at q = (1/17, 0, 0), ×6, 27 cm⁻¹, 4.5 km/s, 36 ps, 6.6%; branch 2 at q = (1/17, 0, 0), ×6, 14 cm⁻¹, 2.4 km/s, 67 ps, 3.3%; branch 3 at q = (1/17, 0, 1/5), ×12, 33 cm⁻¹, 4.0 km/s, 11 ps, 3.1%; branch 2 at q = (1/17, 0, 1/5), ×12, 19 cm⁻¹, 2.2 km/s, 31 ps, 2.5%; branch 1 at q = (1/17, 0, 1/5), ×12, 19 cm⁻¹, 2.2 km/s, 20 ps, 1.6%; branch 1 at q = (1/17, 0, 0), ×6, 12 cm⁻¹, 2.1 km/s, 33 ps, 1.4%; branch 3 at q = (0, 0, 1/5), ×2, 22 cm⁻¹, 3.4 km/s, 31 ps, 1.3%; branch 3 at q = (1/17, 1/17, 0), ×6, 45 cm⁻¹, 3.9 km/s, 12 ps, 1.3%. The modes nearest Γ also stand for the longer waves that the mesh misses, so their shares, and those of the lowest frequencies, depend on the mesh. The four-phonon rates are sampled at random, so the lifetime and share of a mode that is scattered mostly that way can be far off.", "It would be 52% higher without four-phonon scattering, 1% higher with one isotope of each element, and 2% lower by relaxation times, which treat every collision as resisting the flow. Tunnelling between modes gives 14% of it, or 0.36 W/(m K), which is left out of the shares of the heat above. Our own correction for the longest sound waves, which phono3py's mesh samples poorly, gives 7% of the conductivity. In grains of 100 nm, whose walls scatter every phonon, it is 2.26 W/(m K), or 84% as much. That includes 0.36 W/(m K) of tunnelling, which was calculated again with the walls' scattering added to the modes' widths. Of the heat in those grains, tunnelling aside, half is carried below 78 cm⁻¹ and nine tenths below 159, and the lowest three branches carry 38%. With tunnelling, the conductivity within such a grain is 2.63 W/(m K) along a, 2.63 along b and 1.51 along c. Tunnelling isn't calculated again for the mean values without four-phonon scattering and with one isotope of each element, but is held at 0.36 W/(m K).", "By the fitted force constants, the lowest optical mode at Γ is 45 cm⁻¹, moving the atoms mostly perpendicular to c, with 78% of its kinetic energy on Gd and 16% on Br; and the lowest mode of the waves that double the cell, at A, is 30 cm⁻¹, moving the atoms mostly perpendicular to c, with 67% of its kinetic energy on Gd and 27% on Br. Under 40 cm⁻¹ the fit can be off by tens of cm⁻¹, and can hide a weak instability. A mode can be low because its atoms are heavy, so these shares needn't show which atom is held most loosely.", "At 600 K its phonons are strongly damped. Heat then also shifts their frequencies, which is left out, and can change the value by a third or more. The widths and the four-phonon share may be too high, and the conductivity too low, since the crystal has stiff bonds, with phonons up to 3395 cm⁻¹, and where such bonds swing, as in a molecular ion, this method can overstate four-phonon scattering. Hydrogen's zero-point motion is large, and its effect on the force constants is left out. In our test, r²SCAN gave LiH 1.5 times its measured conductivity, and NaH 3 times a pressed pellet's.", "A separate calculation of its harmonic spectrum, by frozen waves, found no imaginary mode at its own wavevectors.", "The remaining notes are on the crystal's structure and ground state.", "The crystal's strongest bonds, judged by their lengths, formed layers before its relaxation, and now form a three-dimensional network."]}, "run_times": {"this_property": ["Drawing of randomly displaced supercells: 2 s on 4 vCPUs (Intel Xeon).", "r²SCAN+rVV10 single point, 32 runs (spin-polarised): from 24 s (96 atoms, 2 k-points) to 3.6 min (160 atoms, 6 k-points) on 16 vCPUs (Intel Xeon), summing to 42 min.", "PBEsol single point (32 atoms, 24 k-points, spin-polarised): 50 s on 4 vCPUs (Intel Xeon).", "PBEsol single point (32 atoms, 72 k-points, spin-polarised): 17 s on 16 vCPUs (Intel Xeon).", "PBEsol relaxation (32 atoms, 24 k-points, spin-polarised, 6 steps): 21 s on 16 vCPUs (Intel Xeon).", "PBEsol single point with band energies, 2 runs (32 atoms, 72 k-points, spin-polarised): 37 s (bands at 8 k-points) and 72 s (bands at 43 k-points) on 16 vCPUs (Intel Xeon).", "PBEsol DFPT permittivity and Born charges with their ground state (32 atoms, 36 k-points, further k-points of its own for the field's response, spin-polarised): 81 s on 16 vCPUs (Intel Xeon).", "phono3py and FourPhonon, phonon Boltzmann transport with three-phonon scattering and randomly sampled four-phonon processes, after a fit of force constants to given forces (8 atoms, 1,445 three-phonon q-points): 2.7 min on 16 vCPUs (Intel Xeon).", "Together these used 13 vCPU-hours."]}}